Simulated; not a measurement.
{"formula": "Sc4HfGa5", "space_group": "P4/mmm", "property": "Bader charges", "method": {"name": "r²SCAN, with Bader's analysis of the density", "program": "our DFT code", "known_error": "In our tests on over 100 crystals, our DFT code's and VASP's mean charges of an element differed by 0.01 e in the median, and by about 0.3 e at most, in perchlorates, where our DFT code's match a calculation with all the electrons."}, "notes": ["Sites are numbered by element in the order of the structure's list, and are given only where an element's atoms differ by 0.05 e or more.", "A Bader charge is not an oxidation state: in a salt it's usually smaller, and in an alloy it also counts how the atoms share the space.", "Our own script averages the atoms' charges, and gives any maximum of the density on a bond between two like atoms of a non-metal or metalloid to those atoms.", "Electrons between the atoms, as in an electride, count as an atom's unless the density has a maximum there.", "The values leave out spin–orbit coupling."], "caution": "The crystal's structure or ground state is in some doubt; see the notes after the results.", "structure": {"cell": {"a": 3.043, "c": 19.925}, "sites": [["Sc", "2g", 0, 0, 0.1991], ["Sc", "2g", 0, 0, 0.4], ["Hf", "1a", 0, 0, 0], ["Ga", "1d", 0.5, 0.5, 0.5], ["Ga", "2h", 0.5, 0.5, 0.0992], ["Ga", "2h", 0.5, 0.5, 0.2999]], "relaxed_in": "r²SCAN", "starting_structure": "a calculated one from the Alexandria database"}, "values": {"mean_charges_e": {"Sc": 1.32, "Hf": 0.96, "Ga": -1.25}, "charges_of_unlike_sites_e": {"Ga1": -1.32, "Ga2": -1.15, "Ga3": -1.31}, "mean_basin_volumes_Å3": {"Sc": 12.3, "Hf": 16.6, "Ga": 23.7}}, "ground_state": {"method": "r²SCAN", "program": "our DFT code", "energy_above_hull_meV_per_atom": 72, "magnetic_order": "antiferromagnetic", "kind_of_order_is_decided_in_this_method": false}, "notes_on_the_results": {"notes": ["The remaining notes are on the crystal's structure and ground state.", "The magnetic order is undecided, since the lowest states are too close to rank with confidence. DFT often gives a metal weak moments that the real one lacks, so this one's may not be real."]}, "run_times": {"this_property": ["Our DFT code, r²SCAN single point with Bader charges (10 atoms, 512 k-points, spin-polarised): 50 s on 16 vCPUs (AMD EPYC)."]}}